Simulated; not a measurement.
{"formula": "Tl4NpO5", "space_group": "I4/m", "property": "magnetic ground state among collinear orders", "method": {"name": "r²SCAN", "program": "dft", "known_error": "On compounds of Ce, Yb and the actinides in our tests, it told rightly whether a magnet has a net moment or is an antiferromagnet in 29 of 41, and gave moments to 30 of 43 that have no magnetic order."}, "notes": ["The moments are spins alone, and a site's is that within a sphere whose radius is about 0.4 of its atom's shortest bond.", "A label such as O2 counts that element's sites, in the structure's order.", "The values with spin–orbit coupling rest on a further run, with no atom moved and the spins started along c. All the others leave it out. A small change in an actinide's spin doesn't show that the coupling matters little.", "A partly filled 5f shell has several states in r²SCAN, and a calculation can end in one that is up to 0.1 eV per atom above the lowest, with another gap and another ranking of the magnetic orders.", "The moments on neptunium are the spins alone, without the orbital moment, which opposes the spin and is usually as large or larger. The real moments on neptunium, and their order, may be quite different, or they may vanish.", "r²SCAN puts the filled 5f levels of neptunium too high and the empty ones too low, so the real gap may be much wider than r²SCAN's, as it was by 1.5 to 2 eV in our tests of three dioxides.", "With spin–orbit coupling a gap in r²SCAN is usually too narrow, so it needn't be nearer the real one than the gap without."], "caution": "Some of these results are doubtful; see the notes after them.", "structure": {"cell": {"a": 9.42, "c": 4.376}, "sites": [["Tl", "8h", 0.198, 0.4103, 0], ["Np", "2a", 0, 0, 0], ["O", "2b", 0, 0, 0.5], ["O", "8h", 0.1447, 0.841, 0]], "relaxed_in": "r²SCAN", "starting_structure": "a calculated one, made by putting other elements into a structure from the Materials Project or the Crystallography Open Database and relaxing it with the learned potential PET-OMat"}, "values": {"magnetic_order": "antiferromagnetic", "kind_of_order_is_decided_in_this_method": true, "net_moment_μB_per_formula_unit": 0.0, "site_moments_μB": {"Np": [1.01, -1.01], "O2": [0.05, -0.05]}, "with_spin_orbit": {"sizes_of_spin_moments_μB": {"Np": 0.93}}, "without_it_on_the_same_k_points": {"sizes_of_spin_moments_μB": {"Np": 1.01}}, "list_of_orders": [{"order": "the ground state's order (spins opposed in all of the Np–Np pairs at 4.38 Å and half at 7.01 Å)", "energy_meV_per_magnetic_atom": -4.2}, {"order": "parallel spins", "energy_meV_per_magnetic_atom": 0}, {"order": "spins opposed in none of the Np–Np pairs at 4.38 Å and half at 7.01 Å", "energy_meV_per_magnetic_atom": 0.3}, {"order": "spins opposed in none of the Np–Np pairs at 4.38 Å and all at 7.01 Å", "energy_meV_per_magnetic_atom": 0.3}]}, "ground_state": {"method": "r²SCAN", "program": "dft", "energy_above_hull_meV_per_atom": 0}, "notes_on_the_results": {"notes": ["By their coarse meshes of k-points, the list's energies can be several meV off.", "Spins are opposed in all of the Np–Np pairs at 4.38 Å. The spins form alternating (101) layers, 4.0 Å apart. The pairs that O bridges at over 140° are Np–O–Np at 4.38 Å (180°), all opposed.", "This is the lowest state found from five collinear starts. The list's distances and energies, per Np, are from rougher runs with fewer k-points, on the structure relaxed from parallel spins. With the full k-points, and relaxed only where that promised a gain, this state lies 4.2 meV per Np below parallel spins. Relaxing this order promised next to no gain, so its structure is the one to which the parallel start relaxed. The list leaves out the state without moments, which lies at +642."]}}